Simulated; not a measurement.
{"formula": "NpO3", "space_group": "I4/mcm", "property": "magnetic ground state among collinear orders", "method": {"name": "r²SCAN", "program": "dft", "known_error": "On compounds of Ce, Yb and the actinides in our tests, it told rightly whether a magnet has a net moment or is an antiferromagnet in 29 of 41, and gave moments to 30 of 43 that have no magnetic order."}, "notes": ["The moments are spins alone, and a site's is that within a sphere whose radius is about 0.4 of its atom's shortest bond.", "The values with spin–orbit coupling rest on a further run, with no atom moved and the spins started along c. All the others leave it out. A small change in an actinide's spin doesn't show that the coupling matters little.", "A partly filled 5f shell has several states in r²SCAN, and a calculation can end in one that is up to 0.1 eV per atom above the lowest, with another gap and another ranking of the magnetic orders.", "The moments on neptunium are the spins alone, without the orbital moment, which opposes the spin and is usually as large or larger. The real moments on neptunium, and their order, may be quite different, or they may vanish.", "The fillings of the 5f orbitals in these states weren't compared, so some of the difference between them may not be a coupling of the spins.", "r²SCAN puts the filled 5f levels of neptunium too high and the empty ones too low, so the real gap may be much wider than r²SCAN's, as it was by 1.5 to 2 eV in our tests of three dioxides.", "With spin–orbit coupling a gap in r²SCAN is usually too narrow, so it needn't be nearer the real one than the gap without."], "caution": "Some of these results are doubtful; see the notes after them.", "structure": {"cell": {"a": 5.9, "c": 8.241}, "sites": [["Np", "4d", 0, 0.5, 0], ["O", "4b", 0, 0.5, 0.25], ["O", "8h", 0.2236, 0.7236, 0]], "relaxed_in": "r²SCAN", "starting_structure": "a guess, made by putting other elements into another crystal's structure, and relaxing or resizing it with learned potentials"}, "values": {"magnetic_order": "antiferromagnetic", "kind_of_order_is_decided_in_this_method": true, "net_moment_μB_per_formula_unit": 0.0, "site_moments_μB": {"Np": [0.93, -0.93]}, "with_spin_orbit": {"sizes_of_spin_moments_μB": {"Np": 0.87}}, "without_it_on_the_same_k_points": {"sizes_of_spin_moments_μB": {"Np": 0.93}}, "list_of_orders": [{"order": "the ground state's order (spins opposed in all of the Np–Np pairs at 4.12 Å, all at 4.17 Å and none at 5.90 Å)", "energy_meV_per_magnetic_atom": -22}, {"order": "spins opposed in all of the Np–Np pairs at 4.12 Å, half at 4.17 Å and all at 5.90 Å", "energy_meV_per_magnetic_atom": -17.0}, {"order": "spins opposed in all of the Np–Np pairs at 4.12 Å, none at 4.17 Å and none at 5.90 Å", "energy_meV_per_magnetic_atom": -12.2}, {"order": "spins opposed in half of the Np–Np pairs at 4.12 Å, half at 4.17 Å and all at 5.90 Å", "energy_meV_per_magnetic_atom": -11.0}, {"order": "parallel spins", "energy_meV_per_magnetic_atom": 0}]}, "ground_state": {"method": "r²SCAN", "program": "dft", "energy_above_hull_meV_per_atom": 0}, "notes_on_the_results": {"notes": ["By their coarse meshes of k-points, the list's energies can be several meV off.", "Spins are opposed in all of the Np–Np pairs at 4.12 Å and in all at 4.17 Å. The spins form alternating (101) layers, 2.4 Å apart. The pairs that O bridges at over 140° are Np–O–Np at 4.12 Å (180°) and 4.17 Å (180°), all opposed.", "This is the lowest state found from ten collinear starts. The list's distances and energies, per Np, are from rougher runs with fewer k-points, on the structure relaxed from parallel spins. With the full k-points, and relaxed only where that promised a gain, this state lies 22 meV per Np below parallel spins. Relaxing this order promised next to no gain, so its structure is the one to which the parallel start relaxed. The list leaves out further states, from −10.3 up."]}}